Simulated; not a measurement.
{"film": "amorphous Ga–Zn oxide (Ga:Zn = 1:1)", "atoms_in_a_cell": {"Ga": 36, "Zn": 36, "O": 90}, "method": "Plane-wave PAW calculations in our DFT code, on periodic amorphous cells of about 72 metal atoms, which a learned potential quenched and r²SCAN relaxed. The other methods are single points there, and the nuclei are at rest. DD-PBE0 has 1/ε∞ of exact exchange, and HISS is a double range-separated hybrid. DD-RSH-CAM has Thomas and Fermi's range here, counting the d shells, which isn't fitted to ε(q) as the published method's is. In the gaps that share is 0.306 and that range 1.29 Å⁻¹, while for ε∞ DD-PBE0's share is 1.11 over r²SCAN's ε∞ of the cell. The structures are from the one k-point (¼, ¼, ¼), and the levels and masses from a 2×2×2 mesh that includes Γ. Permittivities are by perturbation theory, with the field on a shifted 2×2×2 mesh. The middle of the smooth cutoff is at 540 eV, or 510 in the hybrids and 570 in TASK, and the ageing's trials were at 330.", "film's_making": "The film is modelled by 8 cubic, periodic and stoichiometric cells of 162 atoms, with no surface and no hydrogen of their own. A learned potential cooled each from a melt, at 10 K/ps from 1,900 to 700 K, at no pressure. r²SCAN relaxed the cells to zero pressure, though a cube keeps a shear stress of about 1 GPa, and aged them: it put a vacancy (neutral, and +2) or a proton at each O, or a hydride beside each metal atom, relaxed, undid that and relaxed again, and kept any form that was over 0.04 eV lower with no O–O or metal–metal bond. A wider search can still find lower ones. A sputtered or ALD film isn't made so, and its structure may differ.", "definitions": "The gap is from the highest filled level to the lowest empty one. The former is a localised tail state, so it isn't a Tauc gap. An edge's zero is the electrostatic potential within 0.5 Å of the O nuclei, less the free atom's, as a mean. It depends on the PAW datasets, so only changes between films in one method mean anything. Those aren't band offsets, since the zero moves with O's neighbours, as a core level does. The mass is the mean of three at the conduction band's minimum, with no carriers. The ions' part is harmonic and at fixed strain, and one soft mode can raise it greatly, so a film's is its cells' median. A metal atom is bonded to each O within 2.65 Å for In, 2.4 for Ga and 2.5 for Zn. The number of atoms that a state is spread over is the inverse of the sum of their shares' squares. Bragg strength is the mean of the three largest |⟨exp(ik·r)⟩|², and crystal-like atoms are counted by Steinhardt's q₆, each for the more ordered of the cations and the anions. A cell that passed 0.35 or 25% was dropped.", "known_errors": "In one cell of InGaZnO₄, Γ alone gave gaps within 0.05 eV (1.1%) of this mesh's in r²SCAN, TASK, HSE06, PBE0, DD-RSH-CAM and G₀W₀, and finer meshes raised r²SCAN's ε∞ by 0.4%. G₀W₀'s gap there, at Γ, was 21% wider from HSE06 than from r²SCAN. Before any ageing, eight cells of InGaZnO₄ that were three times as large had mean gaps at Γ 11 ± 4% narrower in r²SCAN and 7 ± 2% in HSE06 than eight of this size (with standard errors). So the gap isn't converged in size, probably since a larger cell holds a deeper tail state. In r²SCAN those cells were 1.3 ± 0.8% denser, and their mean bonds 0.1 to 0.2% longer. For ten cells drawn at random across the films, r²SCAN in VASP (at 600 eV, with its own PAW datasets) gave gaps at Γ 1.2 to 2.7% narrower than our DFT code's, and pressures of 0.8 to 1.1 GPa, which our DFT code's stiffnesses turn into 0.8 to 1.2% more volume. With harder datasets, at 750 eV and Γ alone, one of them had −0.6 GPa.", "lab_check": "Against measured films, r²SCAN's densities of InGaZnO₄, In₂O₃ and Ga₂O₃ were 2.3% off and the peaks of six bond lengths 0.9% (root mean squares), within our bars of 5 and 2%. Ten measured gaps, of eight compositions from In:Ga:Zn 1:0:1 to Ga₂O₃, were compared with the nearest of ours. On average HSE06's were 21% too narrow, which misses our bar of 15%, r²SCAN's 56%, TASK's 25% and those of G₀W₀ on r²SCAN 6%, while HISS's were 8% too wide, DD-PBE0's 9% and DD-RSH-CAM's 34%. A measured gap is an extrapolated onset, which leaves out the tail states that set these. HSE06's changes with composition were off by 18% of the measured changes (0.14 eV), within our bar of 50%. With no bar set, for InGaZnO₄ and Ga₂O₃ the root of DD-PBE0's ε∞ was 3 to 5% under the refractive index at 620 to 980 nm, and that ε∞ with the ions' part was 1 and 10% over the static permittivity. The masses and edges weren't checked.", "cell": 2, "structure_in_r²SCAN": {"cube's_side_Å": 12.5286, "positions_Å": ["Ga 2.778 0.886 12.123", "Ga 6.886 6.484 1.436", "Ga 6.422 12.210 9.226", "Ga 5.996 0.136 12.222", "Ga 4.922 2.333 9.801", "Ga 8.539 4.306 3.352", "Ga 9.651 11.754 3.794", "Ga 2.970 4.029 11.929", "Ga 2.476 1.251 8.505", "Ga 5.677 5.099 8.148", "Ga 0.993 8.286 7.080", "Ga 11.514 4.236 7.331", "Ga 6.341 2.384 7.006", "Ga 7.021 1.490 4.369", "Ga 6.056 4.431 11.879", "Ga 1.629 11.485 6.940", "Ga 4.384 9.659 2.162", "Ga 11.905 6.226 12.522", "Ga 5.157 7.008 10.897", "Ga 5.850 4.834 4.967", "Ga 10.530 7.964 7.341", "Ga 7.888 9.780 1.606", "Ga 2.843 7.340 0.449", "Ga 5.416 7.494 3.947", "Ga 3.797 6.976 6.665", "Ga 3.916 2.568 4.522", "Ga 0.453 3.540 10.032", "Ga 8.614 9.877 8.589", "Ga 3.304 11.549 9.844", "Ga 4.286 4.687 2.134", "Ga 11.767 3.022 0.554", "Ga 1.172 4.000 5.186", "Ga 10.496 5.752 9.839", "Ga 0.271 8.820 1.632", "Ga 1.189 5.280 2.426", "Ga 12.436 0.703 4.842", "Zn 6.865 8.190 6.556", "Zn 4.170 0.176 2.457", "Zn 4.589 0.053 6.307", "Zn 6.563 11.263 3.719", "Zn 7.700 6.815 9.274", "Zn 9.722 7.179 2.025", "Zn 1.814 10.861 3.738", "Zn 8.204 3.566 9.498", "Zn 9.059 1.420 1.753", "Zn 11.114 5.861 4.627", "Zn 2.817 4.089 7.488", "Zn 12.001 12.282 1.866", "Zn 8.410 1.882 11.612", "Zn 9.087 4.524 0.115", "Zn 10.702 9.995 12.296", "Zn 9.543 1.578 6.132", "Zn 12.483 8.104 10.038", "Zn 6.276 2.228 1.762", "Zn 11.932 1.218 7.974", "Zn 0.018 0.720 10.755", "Zn 8.767 8.585 4.447", "Zn 7.443 11.700 6.459", "Zn 8.559 5.841 6.395", "Zn 7.553 9.782 11.119", "Zn 11.239 2.653 3.494", "Zn 1.746 2.268 2.295", "Zn 11.589 8.944 4.496", "Zn 10.820 11.228 6.628", "Zn 2.123 7.810 3.967", "Zn 5.426 9.380 8.585", "Zn 2.065 6.327 9.916", "Zn 9.453 0.297 9.052", "Zn 1.175 10.452 11.988", "Zn 12.049 10.643 9.075", "Zn 4.613 9.698 11.779", "Zn 4.214 9.826 5.540", "O 11.944 7.929 6.164", "O 9.296 12.381 7.150", "O 2.348 2.541 0.281", "O 10.039 12.393 2.089", "O 7.406 1.081 0.485", "O 10.350 9.828 7.985", "O 2.543 4.085 2.744", "O 7.155 9.957 7.467", "O 3.749 2.607 8.376", "O 5.323 1.684 5.428", "O 10.466 5.454 6.447", "O 7.938 2.565 3.002", "O 0.384 2.472 4.548", "O 7.991 12.378 4.617", "O 9.082 1.920 9.897", "O 11.665 4.476 9.185", "O 2.816 0.499 6.808", "O 0.000 12.483 6.532", "O 11.405 7.615 1.116", "O 4.343 8.471 0.780", "O 10.878 2.536 7.141", "O 5.996 0.706 2.956", "O 6.341 0.541 7.581", "O 6.206 6.256 12.293", "O 3.074 1.428 3.393", "O 10.943 7.322 9.012", "O 10.584 0.978 4.520", "O 1.933 6.939 2.208", "O 3.239 11.025 2.420", "O 4.744 8.541 6.987", "O 4.741 6.310 5.192", "O 8.895 5.287 9.089", "O 0.866 2.014 9.024", "O 6.916 6.384 7.424", "O 3.357 5.399 0.581", "O 6.030 5.759 9.862", "O 4.026 8.703 3.774", "O 5.096 3.771 3.661", "O 3.837 5.712 7.994", "O 7.628 5.232 4.667", "O 1.817 11.925 8.847", "O 0.515 12.212 3.486", "O 1.174 12.489 12.079", "O 10.341 5.644 11.696", "O 0.447 5.356 4.132", "O 4.376 0.522 0.479", "O 4.607 3.599 11.097", "O 7.818 2.383 5.855", "O 8.404 5.379 1.770", "O 8.065 11.400 9.624", "O 12.480 4.765 1.055", "O 0.546 10.043 7.522", "O 7.953 7.932 1.662", "O 6.362 3.225 8.775", "O 0.694 9.100 3.422", "O 6.836 8.344 4.622", "O 8.843 10.052 0.048", "O 2.017 4.400 10.383", "O 3.369 7.089 11.138", "O 5.619 4.069 6.583", "O 5.564 11.198 5.404", "O 1.384 7.653 8.732", "O 2.923 3.660 5.581", "O 8.959 7.879 6.389", "O 1.535 8.690 0.330", "O 12.102 10.483 1.025", "O 0.806 4.362 6.965", "O 4.865 11.211 8.938", "O 5.452 6.269 2.565", "O 6.137 10.925 11.799", "O 12.351 1.929 1.901", "O 2.235 7.553 5.893", "O 6.093 0.994 10.500", "O 12.051 9.831 10.841", "O 12.211 2.577 11.386", "O 10.321 4.285 3.620", "O 3.408 0.917 10.313", "O 6.138 10.286 2.115", "O 9.908 2.803 0.613", "O 8.626 10.188 3.236", "O 11.395 12.466 9.414", "O 0.403 6.567 11.116", "O 2.438 10.555 5.554", "O 3.002 10.521 11.247", "O 5.636 8.689 10.374", "O 7.703 3.783 11.501", "O 10.664 10.600 4.851", "O 8.321 8.538 9.807", "O 5.612 3.840 1.082", "O 10.317 7.503 3.826"], "greatest_shear_stress_from_being_held_cubic_GPa": 1.6}, "network_in_r²SCAN": {"percent_of_atoms_by_their_number_of_bonds": {"Ga": {"4": 75, "5": 25}, "Zn": {"3": 3, "4": 83, "5": 14}, "O": {"3": 66, "4": 34}}, "bonds'_quartiles_Å": {"Ga–O": [1.838, 1.862, 1.908], "Zn–O": [1.943, 1.984, 2.043]}, "percent_of_linked_polyhedra_that_share": {"a corner": 91, "an edge": 9, "a face": 0}, "radius_of_a_cell's_widest_void_to_the_nuclei_Å": 2.6, "Bragg_strength": 0.16, "percent_of_crystal-like_atoms": 0, "mean_Bader_charges_e": {"Ga": 1.95, "Zn": 1.32, "O": -1.31}}, "edge_states_in_HSE06": {"highest_filled": {"atoms_that_it_is_spread_over": 13, "percent_on": {"Ga": 3, "Zn": 17, "O": 79}}, "lowest_empty": {"atoms_that_it_is_spread_over": 150, "percent_on": {"Ga": 23, "Zn": 28, "O": 49}}}, "warnings_on_these_values": ["permittivities: soft_polar_mode"], "values": {"gap, in eV": {"r²SCAN": 1.89, "TASK": 2.97, "HSE06": 3.14, "HISS": 4.07, "DD-PBE0": 4.41, "DD-RSH-CAM": 5.25, "G₀W₀ on r²SCAN": 3.78}, "valence edge against a reference at the O atoms, in eV": {"r²SCAN": -10.15, "TASK": -10.64, "HSE06": -11.05, "HISS": -12.05, "DD-PBE0": -11.88, "DD-RSH-CAM": -12.73}, "conduction edge against a reference at the O atoms, in eV": {"r²SCAN": -8.26, "TASK": -7.67, "HSE06": -7.91, "HISS": -7.98, "DD-PBE0": -7.47, "DD-RSH-CAM": -7.48}, "electron's effective mass, in m₀": {"r²SCAN": 0.261, "TASK": 0.314, "HSE06": 0.286}, "optical permittivity ε∞": {"r²SCAN": 3.77, "DD-PBE0": 3.37}, "ions' part of the static permittivity": {"r²SCAN": 9.0}, "density, in g/cm³": {"r²SCAN": 5.32}, "mean Ga–O bond, in Å": {"r²SCAN": 1.879}, "mean Zn–O bond, in Å": {"r²SCAN": 2.007}, "mean number of bonds of Ga": {"r²SCAN": 4.25}, "mean number of bonds of Zn": {"r²SCAN": 4.11}, "mean number of bonds of O": {"r²SCAN": 3.34}}, "ageing_in_r²SCAN": {"trials": 342, "of_which_lowered_the_cell": 0, "lower_forms_taken": 0, "each_cell's_fall_in_energy_eV": [0.0], "like_trials_afterwards_at_random_sites": 24, "falls_of_over_0.04_eV_in_those": []}, "note_on_the_runs": "A run of the ageing, or of its test, holds dozens to hundreds of relaxations, of which only the longest gives the steps and atoms below. A figure in a warning there is one run's.", "run_times": ["anneals by molecular dynamics, and relaxations with a learned potential, and not DFT, 7 runs (162 atoms): 119 to 1,100 s each on one shared H100.", "r²SCAN relaxation of the atoms and the volume, in our DFT code (162 atoms): 45 s on 16 vCPUs (AMD EPYC).", "r²SCAN relaxations that age the cell, in our DFT code (162 atoms): 910 s on one H200.", "permittivities by perturbation theory, in r²SCAN and then DD-PBE0, in our DFT code (162 atoms): 149 s on one H200.", "single points in r²SCAN, TASK, HSE06, HISS, DD-PBE0, DD-RSH-CAM, with the search for lower states, in our DFT code (162 atoms): 147 s on one H200.", "G₀W₀ on r²SCAN, in our DFT code (162 atoms): 34 s on one H200.", "effective masses by perturbation theory, in r²SCAN, TASK and HSE06, in our DFT code (162 atoms): 29 s on one H200.", "r²SCAN relaxations that test the cell's ageing, in our DFT code (161 atoms): 97 s on one H200."]}